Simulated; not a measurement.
{"formula": "Sn5As4Se", "space_group": "C2/m", "property": "band gap", "method": {"name": "HSE06, without phonons or spin–orbit coupling, but for the values that name the coupling", "program": "dft", "known_error": "In our tests HSE06 closed several narrow gaps, of up to 0.3 eV, and an optical one of 0.75 eV. A zero can also be false where the real crystal has a lower symmetry."}, "notes": ["The calculation keeps the crystal's symmetry, so it could miss a gap that needs orbitals or charges to order, or atoms to pair."], "values": {"band_gap_eV": 0.0, "band_gap_with_spin_orbit_eV": 0.0}, "structure": {"cell": {"a": 13.6, "b": 4.099, "c": 10.017, "beta": 119.51}, "sites": [["Sn", "2a", 0, 0, 0], ["Sn", "4i", 0.2029, 0, 0.8085], ["Sn", "4i", 0.3938, 0, 0.6034], ["As", "4i", 0.2035, 0, 0.2987], ["As", "4i", 0.403, 0, 0.1044], ["Se", "2c", 0, 0, 0.5]], "relaxed_in": "r²SCAN", "starting_structure": "a calculated one from the Alexandria database"}, "ground_state": {"method": "r²SCAN", "program": "dft", "energy_above_hull_meV_per_atom": 50, "band_gap_eV": 0.0, "band_gap_with_spin_orbit_eV": 0.0, "magnetic_order": "none"}, "notes_on_the_results": {"notes": ["When HSE06 is made self-consistent with spin–orbit coupling, there is still no gap."]}, "run_times": {"this_property": ["HSE06 single point with band energies (10 atoms, 81 k-points, bands at 14 k-points): 47 s on 16 vCPUs (Intel Xeon).", "r²SCAN+SOC single point with band energies (10 atoms, 108 k-points, with a search for the band edges over many further k-points): 52 s on 16 vCPUs (AMD EPYC).", "HSE06+SOC single point with band energies (10 atoms, 81 k-points, bands at 3 k-points): 3.6 min on 32 vCPUs (AMD EPYC).", "Together these used 2.3 vCPU-hours."]}}